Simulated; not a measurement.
{"formula": "Na2BeGeSe4", "space_group": "I-4", "property": "band gap", "method": {"name": "HSE06, without phonons or spin–orbit coupling, but for the values that name the coupling", "program": "dft", "known_error": "In our tests on 150 semiconductors to which it gave 1 to 4 eV, HSE06 missed the measured gap by 0.3 eV on average, and was up to about 1 eV too narrow in ionic ones."}, "notes": ["Coordinates of k are in the reciprocal axes of the conventional cell."], "values": {"band_gap_eV": 2.95, "gap_type": "indirect", "valence_top_at": "Γ", "conduction_bottom_at": "zone-boundary point k = (0, 0, 1)", "least_direct_gap_eV": 2.98, "least_direct_gap_at": "Γ", "band_gap_with_spin_orbit_eV": 2.91}, "structure": {"cell": {"a": 6.562, "c": 8.987}, "sites": [["Na", "2a", 0, 0, 0], ["Na", "2c", 0, 0.5, 0.25], ["Be", "2b", 0, 0, 0.5], ["Ge", "2d", 0, 0.5, 0.75], ["Se", "8g", 0.1767, 0.2471, 0.6128]], "relaxed_in": "r²SCAN", "starting_structure": "a calculated one from the Alexandria database"}, "ground_state": {"method": "r²SCAN", "program": "dft", "energy_above_hull_meV_per_atom": 17, "band_gap_eV": 2.39, "magnetic_order": "none"}, "notes_on_the_results": {"notes": ["The gap with spin–orbit coupling is HSE06's, less the 0.04 eV that the coupling takes from the gap in r²SCAN on this structure."]}, "run_times": {"this_property": ["HSE06 single point with band energies (8 atoms, 4×4×4 k-mesh, bands at 2 k-points): 11 s on 16 vCPUs (AMD EPYC).", "r²SCAN+SOC single point with band energies (8 atoms, 4×4×4 k-mesh, with a search for the band edges over many further k-points): 10 s on 16 vCPUs (AMD EPYC).", "Together these used 5.6 vCPU-minutes.", "Of these, the runs added for a study of the band edges with spin–orbit coupling (methods run: r²SCAN+SOC) used 2.7 vCPU-minutes.", "A calculation may also rest on runs that weren't added for it."]}}